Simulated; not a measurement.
{"formula": "Na4Ba3As4", "space_group": "Immm", "property": "relaxed structure and formation energy", "method": {"name": "r²SCAN+rVV10", "program": "dft"}, "notes": ["A learned potential took the relaxation's first steps, and DFT finished it. No distortion of lower symmetry was looked for, except any that an order of spins or orbitals brings, so the crystal may be unstable against one.", "The hull is built from a list of measured and predicted phases of these elements, in the same method. Most of those were relaxed by a learned potential and then loosely by DFT, which in a few left the potential's cell as it was.", "A label such as Ba1 counts that element's sites, in the structure's order.", "The formation energy is relative to bcc Na, bcc Ba and grey As.", "Our list of phases has no other structure of this formula, so none was compared."], "caution": "Some of these results are doubtful; see the notes after them.", "structure": {"cell": {"a": 4.912, "b": 7.613, "c": 16.196}, "sites": [["Na", "8l", 0, 0.2997, 0.3244], ["Ba", "2a", 0, 0, 0], ["Ba", "4j", 0.5, 0, 0.3727], ["As", "4h", 0, 0.1647, 0.5], ["As", "4i", 0, 0, 0.2086]], "relaxed_in": "r²SCAN+rVV10", "before_relaxation": {"source": "a calculated one, made by putting other elements into a structure from the Materials Project or the Crystallography Open Database and relaxing it with the learned potential PET-OMat", "space_group": "Immm", "cell": {"a": 4.963, "b": 7.778, "c": 16.407}, "sites": [["Na", "8l", 0, 0.3011, 0.3238], ["Ba", "2a", 0, 0, 0], ["Ba", "4j", 0.5, 0, 0.3756], ["As", "4h", 0, 0.1649, 0.5], ["As", "4i", 0, 0, 0.2087]]}}, "values": {"formation_energy_eV_per_atom": -0.985, "energy_above_hull_meV_per_atom": 0, "cohesive_energy_eV_per_atom": 3.12, "band_gap_eV": 0.21, "gap_is_direct": false, "least_direct_gap_eV": 0.39, "density_g_per_cm3": 4.41, "volume_Å3_per_atom": 27.53, "magnetic_order": "none", "dimensions_of_bonding": 3, "is_polar": false, "nearest_neighbours_Å": {"As–As": 2.51, "Na–As": 2.94, "Ba–As": 3.38, "Na–Ba": 3.44}, "neighbours": {"Na": "4 As (2 at 2.94, 1 at 2.95 and 1 at 3.02 Å), 3 Na (1 at 3.05 and 2 at 3.52 Å) and 3 Ba (2 at 3.44 and 1 at 3.54 Å) [NaAs₄ tetrahedron, angles 107 to 113°]", "Ba1": "6 As (2 at 3.38 and 4 at 3.54 Å), 8 Na at 4.05 Å and 4 Ba at 4.33 Å [BaAs₆ octahedron]", "Ba2": "6 Na (4 at 3.44 and 2 at 3.54 Å), 8 As (4 at 3.44, 2 at 3.62 and 2 at 4.03 Å) and 3 Ba (1 at 4.12 and 2 at 4.33 Å)", "As1": "1 As at 2.51 Å, 2 Na at 3.02 Å and 6 Ba (4 at 3.44 and 2 at 3.54 Å)", "As2": "6 Na (4 at 2.94 and 2 at 2.95 Å) and 3 Ba (1 at 3.38 and 2 at 3.62 Å)"}, "lowest_mixture_of_other_formulas": [{"formula": "NaBaAs", "space_group": "P-62m", "share_of_atoms": 0.545, "formation_energy_eV_per_atom": -1.082, "structure_is_by_analogy": true}, {"formula": "Na3As", "space_group": "P6_3/mmc", "share_of_atoms": 0.242, "formation_energy_eV_per_atom": -0.544, "structure_is_from": "the Materials Project"}, {"formula": "Ba3As4", "space_group": "Fdd2", "share_of_atoms": 0.212, "formation_energy_eV_per_atom": -1.213, "structure_is_by_analogy": true}], "energy_above_that_mixture_meV_per_atom": -6}, "notes_on_the_results": {"notes": ["With a gap as narrow as this crystal's, r²SCAN+rVV10 can put the wrong valley lowest, as it does in Ge.", "Through its 4 As, Na shares faces with 3 Ba, edges with 3 Na and 2 Ba, and corners with 10 Na (Na–As–Na 101 to 159°) and 8 Ba. Through its 6 As, Ba1 shares faces with 4 Ba, edges with 8 Na and 2 Ba, and corners with 4 Na and 12 Ba (Ba–As–Ba 137 to 139°). Through its 8 As, Ba2 shares faces with 6 Na and 5 Ba, edges with 6 Ba, and corners with 14 Na and 8 Ba.", "The relaxed crystal is itself among the listed phases, one built by analogy with a form of Li₄Ba₃As₄.", "No moments survive from a start with parallel spins.", "The band gap is indirect, from the zone-boundary point k = (0, 0, 1) to a point near k = (0, 0.48, 0). The least direct gap lies at a point near k = (0, 0.47, 0). Here k is in the reciprocal axes of the conventional cell.", "In r²SCAN+rVV10, a gap as narrow as this crystal's is often half the real one, or less."], "on_the_method": {"known_error": "On compounds with a large volume per atom in our tests, it missed measured formation enthalpies by 0.06 eV per atom and volumes by 1.7% on average. Its competing phases and elements may have used any of our builds. Put on one zero, their energies agreed within 0.13 meV per atom in nine of ten, but about one magnetic run in fifty ended in another state."}}, "run_times": {"relaxation_and_ground_state": ["r²SCAN+rVV10 single point, 4 runs (11 atoms): from 8 s (48 k-points, light settings) to 26 s (45 k-points, spin-polarised) on 4 vCPUs, summing to 69 s.", "r²SCAN+rVV10 relaxation (11 atoms, 60 k-points, 5 steps): 9 s on 16 vCPUs (Intel Xeon).", "r²SCAN+rVV10 single point with band energies, 2 runs (11 atoms, 80 k-points): 10 s (bands at 17 k-points) and 31 s (bands at 79 k-points) on 4 vCPUs (Intel Xeon 6975P-C).", "Together these used 9.7 vCPU-minutes."]}}